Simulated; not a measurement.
{"formula": "InAl3P4", "space_group": "P-43m", "property": "a dopant's or impurity's charge states, levels and formation energy", "of": {"defect": "Ba on In's site"}, "series": ["Guests on In's site in InAl3P4 (P-43m)", "Ba on In's site in different crystals"], "results": {"r²SCAN": {"method": {"name": "r²SCAN supercell at one k-point, searched from several starting structures in PBEsol, corrected for its size, and set against HSE06's band edges, with the energies of the states that are stable or nearly so from a larger supercell of 96 atoms", "program": "VASP 6.6.1 for the supercells and the alignment of the band edges, and our DFT code for the host's permittivities, gap in HSE06 and competing phases, with our own scripts for the search, the relaxations and the size correction", "known_error": "As it's run here, 23 levels of single acceptors were 0.20 eV from measured ones on average, or 48% of their mean depth, and mostly too deep. It gave no value for 1 more, which may be the harder ones. The tests of the method as it's run here weren't blind: the calculation, and our rules for which values count, were refined after results on those cases had been seen, though nothing was fitted to them. With earlier builds and no larger supercell, a blind test missed our pass mark on 15 acceptors, whose depths were 0.20 eV from measured ones on average (75% of the mean depth), and mostly too large. Formation energies were checked only for 8 interstitial 3d metals in Si, and were 0.43 eV (16%) from measured ones on average, and mostly too low.", "formation_energies": "They are VASP's, all shifted by under 0.01 eV, which is our DFT code's difference from it on single points at a charge of −1, each with its own elements. That is because VASP's PAW files here are lighter."}, "values": {"host_band_gap_in_HSE06_eV": 2.4, "stable_charges": [1, 0, -1], "further_charges_may_be_stable": true, "transition_levels": [{"charges": "+1/0", "above_valence_band_eV": 0.66, "below_conduction_band_eV": 1.74}, {"charges": "0/-1", "above_valence_band_eV": 1.13, "below_conduction_band_eV": 1.28}], "formation_energy_with_fermi_level_at_valence_band_top_eV": {"+1": 3.15, "0": 3.81, "-1": 4.93}, "formation_energy_with_fermi_level_in_mid_gap_eV": 3.73, "growth_for_these_energies": {"favours_the_defect": "most", "chemical_potentials_from_elements_at_0_K_eV": {"Ba": -2.41, "In": -0.45}, "in_equilibrium_with": ["the phases into which the crystal would decompose, in its place", "solid InP from the Materials Project", "solid AlP from the Materials Project", "solid BaP₃ from the Materials Project", "solid Ba₃Al₃P₅ from the Materials Project"]}, "unpaired_electrons": {"+1": 0, "0": 1, "-1": 0}}, "bader_charges": {"method": "Bader's partition of r²SCAN's density in our DFT code, on VASP's structures and spins, in units of e. They are usually much smaller than formal charges.", "by_the_cell's_charge": {"+2": {"guest": 1.37, "atom_that_it_replaces": 0.95, "nearest_neighbours": [{"element": "Al", "count": 2, "mean_charge": 2.16, "in_the_perfect_crystal": 2.2}, {"element": "P", "count": 4, "mean_charge": -1.82, "in_the_perfect_crystal": -1.89}]}, "+1": {"guest": 1.34, "atom_that_it_replaces": 0.95, "nearest_neighbours": [{"element": "Al", "count": 1, "mean_charge": 2.14, "in_the_perfect_crystal": 2.2}, {"element": "P", "count": 4, "mean_charge": -1.94, "in_the_perfect_crystal": -1.89}]}, "0": {"guest": 1.3, "atom_that_it_replaces": 0.95, "nearest_neighbours": [{"element": "P", "count": 4, "mean_charge": -1.99, "in_the_perfect_crystal": -1.89}]}, "−1": {"guest": 1.29, "atom_that_it_replaces": 0.95, "nearest_neighbours": [{"element": "P", "count": 4, "mean_charge": -2.14, "in_the_perfect_crystal": -1.89}]}}}, "second_code": {"method": "Our DFT code repeated the stable states in r²SCAN as single points on VASP's structures and spins, with its own PAW files and its own energies of the elements. It then searched each for a lower electronic state, with the spin free and the atoms held. The structures, the band edges, any change in a larger supercell and any hydrogen-like estimate are taken from the first calculation, so those aren't checked.", "levels_above_valence_band": {"(+1/0)": {"VASP_eV": 0.66, "dft_eV": 0.69, "difference_as_percent_of_the_gap": 1.0}, "(0/−1)": {"VASP_eV": 1.13, "dft_eV": 1.11, "difference_as_percent_of_the_gap": -0.5}}, "formation_energy_from_the_elements_in_mid_gap": {"VASP_eV": 1.77, "dft_eV": 1.77, "difference_as_percent": -0.1}, "search_by_charge": {"+2": "It found no state more than 0.05 eV lower.", "+1": "It found no state more than 0.05 eV lower.", "0": "It found no state more than 0.05 eV lower.", "−1": "It found no state more than 0.05 eV lower."}}, "g0w0": {"method": "Our DFT code ran G₀W₀ from r²SCAN, without spin–orbit coupling, on the host's own cell, with a k-mesh of 3×3×3, and on the defect's closed shells, with the supercell's 48 sites and one k-point. A closed shell's quasiparticle gives the level with the atoms held, and our own code corrects that for the cell's size, taking its charge as a point. VASP's energy of the relaxation that follows is added where an electron leaves, and subtracted where one arrives. A level that takes several electrons at once is the mean of its steps. These levels weren't converged in the cell's size or checked against measurements, and a d or f level can depend strongly on the functional from which G₀W₀ starts.", "host's_gap_eV": 2.68, "levels": {"(+1/0)": {"r²SCAN's_level_as_percent_of_HSE06's_gap": 28, "G₀W₀'s_level_above_its_valence_band_eV": 0.85, "as_percent_of_its_gap": 32, "steps": [{"from_charge": 1, "to_charge": 0, "G₀W₀'s_level_with_the_atoms_held_eV": 1.87, "r²SCAN's_relaxation_energy_eV": 1.06, "change_in_a_larger_supercell_eV": 0.04}]}, "(0/−1)": {"r²SCAN's_level_as_percent_of_HSE06's_gap": 47, "G₀W₀'s_level_above_its_valence_band_eV": 1.11, "as_percent_of_its_gap": 41, "steps": [{"from_charge": -1, "to_charge": 0, "G₀W₀'s_level_with_the_atoms_held_eV": 0.73, "r²SCAN's_relaxation_energy_eV": 0.3, "change_in_a_larger_supercell_eV": 0.08}]}}}}, "HSE06": {"method": {"name": "HSE06 supercell at one k-point, with the atoms relaxed from where r²SCAN left them after a search in PBEsol, and corrected for its size, with r²SCAN's changes of energy in a larger supercell of 96 atoms", "program": "Our DFT code, after the semilocal runs in VASP 6.6.1, with our own scripts for the search, the relaxations and the size correction", "known_error": "As it's run here, 22 levels of single acceptors were 0.12 eV from measured ones on average, or 29% of their mean depth. It gave no value for 2 more, which may be the harder ones. The tests of the method as it's run here weren't blind: the calculation, and our rules for which values count, were refined after results on those cases had been seen, though nothing was fitted to them."}, "values": {"host_band_gap_eV": 2.4, "stable_charges": [1, 0, -1], "further_charges_may_be_stable": true, "transition_levels": [{"charges": "+1/0", "above_valence_band_eV": 0.78, "below_conduction_band_eV": 1.62}, {"charges": "0/-1", "above_valence_band_eV": 0.99, "below_conduction_band_eV": 1.42}]}}, "DD-RSH-CAM": {"method": {"name": "DD-RSH-CAM supercell at one k-point, with the atoms relaxed from where r²SCAN left them after a search in PBEsol, and corrected for its size, with r²SCAN's changes of energy in a larger supercell of 96 atoms", "program": "Our DFT code, after the semilocal runs in VASP 6.6.1, with our own scripts for the search, the relaxations and the size correction", "known_error": "As it's run here, 20 levels of single acceptors were 0.53 eV from measured ones on average, or 122% of their mean depth, and mostly too deep. We count that as a miss. It gave no value for 4 more, which may be the harder ones. The tests of the method as it's run here weren't blind: the calculation, and our rules for which values count, were refined after results on those cases had been seen, though nothing was fitted to them."}, "values": {"host_band_gap_eV": 2.55, "stable_charges": [1, 0, -1], "further_charges_may_be_stable": true, "transition_levels": [{"charges": "+1/0", "above_valence_band_eV": 0.88, "below_conduction_band_eV": 1.67}, {"charges": "0/-1", "above_valence_band_eV": 1.12, "below_conduction_band_eV": 1.43}]}}}, "formation_energy_from_the_elements_in_mid_gap": {"about": "The guest comes from its element at 0 K, and any atom that it replaces returns to its own, so no compound limits their chemical potentials. The Fermi level is in the middle of HSE06's gap, and each method has its own lowest charge there. The elements have r²SCAN's structures and magnetic orders in each method, but for weak moments and moves worth under 0.05 eV, and any change that r²SCAN found in a larger supercell is added in each. Unless it's noted otherwise, the r²SCAN and rev-vdW-DF2 values are VASP's, shifted by our DFT code's difference from it on single points in r²SCAN. The HSE06 value comes from the same code and supercells as its levels, with no dispersion forces. The rev-vdW-DF2 value comes from single points in VASP on r²SCAN's structures and spins, at each charge within 0.5 eV of the lowest in r²SCAN. HSE06's and rev-vdW-DF2's formation energies haven't been checked against measurements.", "r²SCAN": {"program": "VASP, shifted towards our DFT code", "charge": -1, "energy_eV": 1.77}, "HSE06": {"program": "our DFT code", "charge": -1, "energy_eV": 1.74, "by_charge_with_fermi_level_at_valence_band_top_eV": {"+1": 1.18, "0": 1.96, "−1": 2.94}}, "rev-vdW-DF2": {"program": "VASP, shifted towards our DFT code", "charge": -1, "energy_eV": 1.52}, "agreement": {"on_the_sign": "they agree", "spread_eV": 0.25, "spread_as_percent_of_the_mean_size": 15}}, "explaining_quantities": {"about": "These are for the first supercell, and the charges that came out stable, except those whose energy is only an estimate. Each functional relaxes from the last one's structure, and stops once it's predicted to gain under 8 meV more (16 in r²SCAN, after its first step), so distances may be a few hundredths of an Å off its own minimum, or still the last one's. One k-point can split bonds that should be equal, by as much as 6% for a soft centre in a narrow gap, and so a splitting of that size doesn't show a real distortion. A guest's move off its site may be false too. Orbitals are Kohn–Sham ones at the supercell's one k-point, which misses the band edges, and count from that functional's own valence-band top with no correction for the cell's charge, so they aren't transition levels. The nearest atoms needn't all be bonded.", "host_band_edges_on_r²SCAN's_structure_with_the_mean_potentials_aligned": {"r²SCAN": {"valence_band_top_eV": 0.0, "conduction_band_bottom_eV": 2.06}, "HSE06": {"valence_band_top_eV": -0.28, "conduction_band_bottom_eV": 2.12}}, "host_static_permittivity_in_r²SCAN_principal_values": [10.2, 10.2, 10.2], "r²SCAN": {"moments_and_shares": "within VASP's atomic spheres", "nearest_atoms_of_the_replaced_atom_Å": {"P": [2.52, 2.52, 2.52, 2.52]}, "by_charge": {"+2": {"is_settled": false, "nearest_atoms_Å": {"P": [2.97, 2.98, 3.02, 3.04], "Al": [3.51, 3.52]}, "guest_off_its_site_Å": 0.87, "largest_move_of_a_host_atom_Å": 1.11, "the_cell's_moment_μB": 1, "moment_on_the_guest_μB": 0.03, "highest_filled_orbital": {"eV": -0.09, "percent_on_the_guest": 6}, "lowest_empty_orbital": {"eV": 0.62, "percent_on_the_guest": 8}}, "+1": {"nearest_atoms_Å": {"P": [2.89, 2.94, 2.96, 2.99], "Al": [3.51, 3.56]}, "guest_off_its_site_Å": 0.82, "largest_move_of_a_host_atom_Å": 1.18, "the_cell's_moment_μB": 0, "highest_filled_orbital": {"eV": 0.2, "percent_on_the_guest": 8}, "lowest_empty_orbital": {"eV": 1.48, "percent_on_the_guest": 4}}, "0": {"nearest_atoms_Å": {"P": [2.85, 2.86, 3.0, 3.0]}, "guest_off_its_site_Å": 0.65, "largest_move_of_a_host_atom_Å": 0.68, "the_cell's_moment_μB": 1, "moment_on_the_guest_μB": 0.04, "highest_filled_orbital": {"eV": 0.25, "percent_on_the_guest": 8}, "lowest_empty_orbital": {"eV": 0.84, "percent_on_the_guest": 10}}, "-1": {"nearest_atoms_Å": {"P": [2.9, 2.9, 2.92, 2.92]}, "guest_off_its_site_Å": 0.12, "largest_move_of_a_host_atom_Å": 0.45, "the_cell's_moment_μB": 0, "highest_filled_orbital": {"eV": 0.44, "percent_on_the_guest": 10}, "lowest_empty_orbital": {"eV": 2.49, "percent_on_the_guest": 2}}}}, "HSE06": {"moments_and_shares": "Hirshfeld's and Voronoi's, in our DFT code", "nearest_atoms_of_the_replaced_atom_Å": {"P": [2.52, 2.52, 2.52, 2.52]}, "by_charge": {"+2": {"is_settled": false, "nearest_atoms_Å": {"P": [2.95, 2.96, 2.99, 3.01], "Al": [3.5, 3.52]}, "guest_off_its_site_Å": 0.87, "largest_move_of_a_host_atom_Å": 1.1, "the_cell's_moment_μB": 1, "moment_on_the_guest_μB": 0.09, "highest_filled_orbital": {"eV": -0.2, "percent_on_the_guest": 6}, "lowest_empty_orbital": {"eV": 1.02, "percent_on_the_guest": 8}}, "+1": {"nearest_atoms_Å": {"P": [2.89, 2.92, 2.96, 2.99], "Al": [3.5, 3.55]}, "guest_off_its_site_Å": 0.83, "largest_move_of_a_host_atom_Å": 1.19, "the_cell's_moment_μB": 0, "highest_filled_orbital": {"eV": 0.13, "percent_on_the_guest": 7}, "lowest_empty_orbital": {"eV": 1.96, "percent_on_the_guest": 4}}, "0": {"nearest_atoms_Å": {"P": [2.87, 2.88, 2.9, 2.92]}, "guest_off_its_site_Å": 0.46, "largest_move_of_a_host_atom_Å": 0.81, "the_cell's_moment_μB": 1, "moment_on_the_guest_μB": 0.1, "highest_filled_orbital": {"eV": 0.1, "percent_on_the_guest": 8}, "lowest_empty_orbital": {"eV": 1.14, "percent_on_the_guest": 8}}, "-1": {"nearest_atoms_Å": {"P": [2.87, 2.87, 2.88, 2.89]}, "guest_off_its_site_Å": 0.12, "largest_move_of_a_host_atom_Å": 0.43, "the_cell's_moment_μB": 0, "highest_filled_orbital": {"eV": 0.35, "percent_on_the_guest": 8}, "lowest_empty_orbital": {"eV": 2.86, "percent_on_the_guest": 1}}}}, "DD-RSH-CAM": {"moments_and_shares": "Hirshfeld's and Voronoi's, in our DFT code", "nearest_atoms_of_the_replaced_atom_Å": {"P": [2.52, 2.52, 2.52, 2.52]}, "by_charge": {"+2": {"is_settled": false, "nearest_atoms_Å": {"P": [2.95, 2.95, 2.99, 3.01], "Al": [3.49, 3.51]}, "guest_off_its_site_Å": 0.88, "largest_move_of_a_host_atom_Å": 1.1, "the_cell's_moment_μB": 1, "moment_on_the_guest_μB": 0.09, "highest_filled_orbital": {"eV": -0.2, "percent_on_the_guest": 6}, "lowest_empty_orbital": {"eV": 1.21, "percent_on_the_guest": 8}}, "+1": {"nearest_atoms_Å": {"P": [2.89, 2.91, 2.95, 2.98], "Al": [3.49, 3.54]}, "guest_off_its_site_Å": 0.83, "largest_move_of_a_host_atom_Å": 1.18, "the_cell's_moment_μB": 0, "highest_filled_orbital": {"eV": 0.14, "percent_on_the_guest": 7}, "lowest_empty_orbital": {"eV": 2.13, "percent_on_the_guest": 4}}, "0": {"nearest_atoms_Å": {"P": [2.86, 2.88, 2.89, 2.91]}, "guest_off_its_site_Å": 0.47, "largest_move_of_a_host_atom_Å": 0.8, "the_cell's_moment_μB": 1, "moment_on_the_guest_μB": 0.1, "highest_filled_orbital": {"eV": 0.11, "percent_on_the_guest": 8}, "lowest_empty_orbital": {"eV": 1.36, "percent_on_the_guest": 8}}, "-1": {"nearest_atoms_Å": {"P": [2.88, 2.88, 2.9, 2.9]}, "guest_off_its_site_Å": 0.13, "largest_move_of_a_host_atom_Å": 0.43, "the_cell's_moment_μB": 0, "highest_filled_orbital": {"eV": 0.38, "percent_on_the_guest": 8}, "lowest_empty_orbital": {"eV": 3.02, "percent_on_the_guest": 1}}}}}, "structure": {"host": {"relaxed_in": "r²SCAN", "relaxed_by": "our DFT code", "cell": {"a": 5.579}, "sites": [["In", "1a", 0, 0, 0], ["Al", "3c", 0, 0.5, 0.5], ["P", "4e", 0.261, 0.261, 0.261]], "starting_structure": "an ordered model of a disordered alloy, made by putting other elements into a structure from the Materials Project or the Crystallography Open Database and relaxing it with the learned potential PET-OMat"}, "defect_in_r²SCAN": {"supercell_vectors_Å": [[-5.579, -5.579, 5.579], [-5.579, 5.579, 5.579], [-5.579, 0.0, -11.159]], "the_16_nearest_atoms_from_the_guest_by_charge_Å": {"+2, not settled": [["P", -0.93, -2.01, 1.98], ["P", -0.98, 1.99, -1.99], ["P", 2.25, 1.65, 1.17], ["P", 2.25, -1.26, -1.62], ["Al", -2.09, 0.12, 2.82], ["Al", -2.1, -2.83, -0.13], ["Al", -2.05, 0.16, -3.12], ["Al", -2.1, 3.11, -0.18], ["P", -3.24, 1.57, 1.26], ["P", -3.23, -1.27, -1.59], ["Al", 1.24, -2.65, 2.62], ["Al", 0.85, 2.98, 2.51], ["Al", 0.9, -2.61, -2.97], ["P", -0.6, 1.62, 3.85], ["P", -0.65, -3.9, -1.66], ["Al", 3.62, 0.29, 2.49]], "+1": [["P", 0.92, 1.91, 1.96], ["P", 1.07, -1.98, -1.89], ["P", -2.12, 1.76, -1.08], ["P", -2.1, -1.2, 1.76], ["Al", 2.26, 0.21, -2.68], ["Al", 2.25, -2.75, 0.28], ["Al", -1.09, -2.59, -2.51], ["Al", 2.17, 3.12, 0.4], ["Al", 2.12, 0.33, 3.18], ["P", 3.38, 1.65, -1.1], ["Al", -0.68, 3.08, -2.38], ["P", 3.35, -1.17, 1.74], ["Al", -0.76, -2.53, 3.13], ["P", 0.74, 1.69, -3.72], ["Al", -3.49, 0.39, -2.37], ["P", 0.79, -3.82, 1.81]], "0": [["P", 1.15, 1.85, 1.84], ["P", 1.08, -1.87, -1.87], ["P", -2.14, -1.54, 1.43], ["P", -2.13, 1.46, -1.53], ["Al", 2.22, 0.0, 2.88], ["Al", 2.23, 2.9, -0.01], ["Al", 2.2, -2.93, -0.06], ["Al", 2.21, -0.06, -2.93], ["P", 3.42, 1.4, -1.44], ["P", 3.42, -1.46, 1.41], ["Al", -0.68, 2.77, -2.83], ["Al", -0.72, -2.83, 2.76], ["Al", -0.69, 2.87, 2.85], ["Al", -0.71, -2.93, -2.94], ["Al", -3.43, -0.07, 2.71], ["Al", -3.44, 2.74, -0.08]], "-1": [["P", 1.72, 1.58, 1.71], ["P", -1.71, 1.57, -1.74], ["P", -1.63, -1.81, 1.62], ["P", 1.62, -1.8, -1.65], ["Al", 0.03, 2.72, 2.83], ["Al", -2.84, 2.71, -0.06], ["Al", 2.85, 2.72, 0.02], ["Al", -0.03, 2.72, -2.86], ["Al", -2.82, -0.18, 2.79], ["Al", 2.82, -0.18, -2.82], ["Al", 2.84, -0.11, 2.83], ["Al", -2.84, -0.11, -2.87], ["Al", 2.82, -2.98, -0.05], ["Al", -0.03, -2.98, 2.82], ["Al", -2.82, -2.98, 0.02], ["Al", 0.02, -2.98, -2.85]]}}}, "notes": {"on all the methods": ["Charges from +3 to −1 were calculated, in a supercell of 48 atoms whose images lie 9.7 Å apart. There, at one mean-value k-point, away from Γ, VASP relaxed 79 defect structures with PBEsol, and then, with r²SCAN, the best at each charge that the defect held. A relaxation stops, often at its first step in the second functional, once it is predicted to gain under 4 meV more in the first or 8 meV in the second (16 after its first step), and that gain is counted. One that runs out of steps may have up to 50 meV left. The size correction (after Kumagai and Oba) uses a static permittivity of 10.2. Of the structures in PBEsol, 52 began from random distortions, at charges of +3, +2, +1, 0 and −1, and three of these came to no usable end. Where PBEsol left other forms near the best there, the lowest few were relaxed in r²SCAN too. Last, three in PBEsol began from the best structure of a nearby charge. That stage, with its finds carried to nearby charges, lowered the first supercell's own state by 0.14 eV at +1. Since the first supercell's size can decide between close structures, two more of them, at charges of +2 and −1, were relaxed in r²SCAN in a larger one too. No clearly lower state came of that.", "This Ba has no valence electron left to give once the defect's charge is −1, so at +1 the further holes are on the host's atoms.", "Only the nearest neighbours are listed, so longer bonds may be left out.", "Every value leaves out spin–orbit coupling, which in r²SCAN narrows the host's gap by 0.04 eV (2%).", "The host was relaxed with its symmetry kept. On a coarser k-mesh that both codes took, VASP's gap with the supercell's PAW files differs from our DFT code's in HSE06 by +0.001 eV (+0.1%), and in DD-RSH-CAM by +0.004 eV (+0.1%).", "DD-RSH-CAM's share of exact exchange comes from the electronic permittivity in r²SCAN, and wasn't made self-consistent. Fitted to the screening in the random-phase approximation on r²SCAN's bands, its inverse range is 1.23 Å⁻¹.", "The search can still miss a lower structure. In 91 settled defects of a random sample, twelve further random starting structures at each charge that they held lowered the least energy at some Fermi level by over 0.1 eV in 11, in r²SCAN's first supercell. The median of those falls was 0.4 eV (17% of the gap), and the largest 1.9 eV. Counting unstable charges too, 27 of 424 states fell by over 0.1 eV. This record's values include no such further random structures.", "At a charge of +1, the stage with random starts replaced the search's earlier state, for a gain of under 0.5 eV. That earlier state didn't go on to any larger supercell or hybrid, where it could be the lower. ", "To scale any error here, 0.1 eV is 4.2% of this crystal's gap in HSE06. The tests and other runs of ours that the methods' notes cite mostly used earlier builds of the programs."], "on r²SCAN": ["Aligned by the mean electrostatic potential, HSE06's valence-band top lies 0.28 eV below r²SCAN's, and its conduction-band bottom 0.06 eV above r²SCAN's, whose gap is 2.06 eV with the supercell's settings. Unless it is said below, a deep level stays put while those edges move, so its depth changes by that edge's shift.", "With r²SCAN, VASP also relaxed the states that are stable or nearly so in a larger supercell, of 96 atoms whose images lie 13.7 Å apart, and corrected them likewise. That changed their energies by +0.13 eV at +2, −0.04 eV at +1, +0.01 eV at 0, +0.06 eV at 0 with the hole trapped and +0.09 eV at −1. The results include those changes, while the structures and the relaxation that follows a capture are the first cell's. Any other charge takes the change of the nearest one that was repeated without a trapped carrier. Counting from the valence-band top, the first cell alone gave (+2/+1) at 0.30 eV; (+1/0) at 0.62 eV; (0/−1) at 1.05 eV. Not all of that is settled. A still larger cell might move (+2/+1) by up to as much again, either way.", "At a charge of −1, it has 4 P at 2.90 to 2.92 Å, where In had 4 P at 2.52 Å. At a charge of 0, with one unpaired electron and 62% of the atoms' spin on two P, it has 4 P at 2.85 to 3.00 Å, where In had 4 P at 2.52 Å, and lies 0.6 Å off the site. At a charge of +1, it has 4 P at 2.89 to 2.99 Å and 1 Al at 3.51 Å, where In had 4 P at 2.52 Å, and lies 0.8 Å off the site, and one P atom has moved 1.2 Å away from the defect's site, and two P have formed a bond of 2.26 Å. At a charge of +2, with one unpaired electron and 60% of the atoms' spin on one P, it has 4 P at 2.97 to 3.04 Å and 2 Al at 3.52 Å, where In had 4 P at 2.52 Å, and lies 0.9 Å off the site, and one P atom has moved 1.1 Å away from the defect's site, and two P have formed a bond of 2.27 Å.", "These energies put the crystal 12 meV per atom above its competing phases of other formulas, which is within the functional's error, so it is taken as level with them, which narrows the chemical potentials' range or fixes them.", "The atoms then move, by 7.2 amu^½ Å in mass-weighted distance, and give 0.33 eV to phonons, so the emission peaks at 0.95 eV. Of that relaxation, 0.05 eV is the correction for the cell's size, mostly for the ions' polarisation beyond it. The motion and its forces are only those within the cell. By the forces that set off that motion, the phonons' mean energy is 24 meV. That makes the band 0.21 eV wide at half its height in the cold, and 0.32 eV at 300 K. The two states' parabolas cross 0.69 eV up, which is the classical barrier to capture without light. Any error in HSE06's gap passes into these energies. Stiff modes rule the phonons' mean energy, and far softer ones the atoms' motion, so that Huang–Rhys factor can't be trusted. In our tests of an earlier version of this method in GaN, emission peaks were 0.15 to 0.9 eV too low, or 4 to 26% of its gap.", "At a charge of +2 the last hole lies on the host, is repelled by the defect, and is bound by less than the valence-band top moves from r²SCAN to HSE06, so that charge isn't counted. Whether a charge more positive than +1 is stable isn't known, since that turns on an energy that this method can't give.", "These numbers aren't settled, and are only for information. With the Fermi level at the valence-band top, the formation energy came out at 3.44 eV at a charge of +3 and 3.01 eV at +2. Counted from the valence-band top, the runs put the level (+2/+1) at 0.14 eV.", "The supercell's shape and volume were held, and the strain around this Ba reaches its images, so the formation energies may be too high or too low.", "HSE06 often makes so wide a gap too narrow, by a few tenths of an eV or, in the widest, by over 2 eV, so levels may lie further from one edge or both than is given, and one just inside the true gap may be missed. The edges' error also passes into the formation energies of charged states, and of those with a shallow or localised carrier.", "The chemical potentials rest on energies at 0 K in r²SCAN, by our DFT code, of the elements, the host and any competing phases, each relaxed within its symmetry and searched for lower magnetic states in small cells. Those phases were picked from lists of known and predicted crystals by earlier calculations and learned potentials' estimates, so one may have been missed. Unmeasured cells that seem to be only the host with a little of the guest weren't counted."], "on HSE06": ["Our DFT code then relaxed the perfect cell and seven of the defect's structures in HSE06, on the same lattice. The perfect cell's atoms moved by up to 0.01 Å, which gained 0.00 eV, and the defect's structures were given the same moves beforehand. The valence-band top and the gap of 2.40 eV are HSE06's by our DFT code for the crystal's own cell, whose atoms were relaxed likewise, but on a k-mesh and with its symmetry kept. That hardly changed the gap.", "A charge of +2 isn't counted, since in r²SCAN the last carrier at +2 lies on the host, and is repelled by the defect.", "At each structure's end our DFT code searched for a lower electronic state, with the net spin free. The atoms were held in that search, so it can miss a state that is lower only once they have moved. For the states that count it found none more than 0.03 eV lower.", "With r²SCAN, VASP also relaxed the states that are stable or nearly so in a larger supercell, of 96 atoms whose images lie 13.7 Å apart, and corrected them likewise. That changed their energies by +0.13 eV at +2, −0.04 eV at +1, +0.01 eV at 0 and +0.09 eV at −1. HSE06 wasn't run in that cell, and its energies at those charges are given the same changes. A still larger cell might move a level by up to as much again, either way. Any other charge takes the change of the nearest one that was repeated without a trapped carrier. Where its own hole is spread and not trapped, that state takes the change of the one without it.", "Counting from the valence-band top, the study from r²SCAN's energies, in the same gap, has (+2/+1) at 0.14 eV; (+1/0) at 0.66 eV; (0/−1) at 1.13 eV. Not all of that study's levels are settled.", "At a charge of −1, it has 4 P at 2.88 Å, where In had 4 P at 2.52 Å. At a charge of 0, with one unpaired electron and 50% of the atoms' spin on one P, it has 4 P at 2.87 to 2.92 Å, where In had 4 P at 2.52 Å, and lies 0.5 Å off the site, and one P atom has moved 0.8 Å away from the defect's site. At a charge of +1, it has 4 P at 2.89 to 2.99 Å and 1 Al at 3.50 Å, where In had 4 P at 2.52 Å, and lies 0.8 Å off the site, and one P atom has moved 1.2 Å away from the defect's site, and two P have formed a bond of 2.25 Å. At a charge of +2, with one unpaired electron and 55% of the atoms' spin on one P, it has 4 P at 2.95 to 3.01 Å and 2 Al at 3.51 Å, where In had 4 P at 2.52 Å, and lies 0.9 Å off the site, and one P atom has moved 1.1 Å away from the defect's site, and two P have formed a bond of 2.26 Å.", "The defect's own relaxation in HSE06 gained 0.03 eV at +3, 0.03 eV at +2, 0.01 eV at +1, 0.01 eV at 0 and 0.01 eV at −1.", "The atoms then move, by 5.2 amu^½ Å in mass-weighted distance, and give 0.22 eV to phonons, so the emission peaks at 1.20 eV. Of that relaxation, 0.03 eV is the correction for the cell's size, mostly for the ions' polarisation beyond it. The motion and its forces are only those within the cell. By the forces that set off that motion, the phonons' mean energy is 34 meV. That makes the band 0.20 eV wide at half its height in the cold, and 0.27 eV at 300 K. The two states' parabolas cross 1.6 eV up, which is the classical barrier to capture without light. Any error in HSE06's gap passes into these energies. Stiff modes rule the phonons' mean energy, and far softer ones the atoms' motion, so that Huang–Rhys factor can't be trusted. This hybrid's light, as it's calculated here, wasn't checked against measurement.", "That near the valence-band top, and at so high a charge, (+2/+1) may not lie in the gap at all, given the error of the correction for the cell's size.", "The charge 0 is stable by only 0.10 eV, which is within this method's error, so it may not be stable at all. HSE06 often makes so wide a gap too narrow, by a few tenths of an eV or, in the widest, by over 2 eV, so levels may lie further from one edge or both than is given, and one just inside the true gap may be missed.", "The search can miss holes that are trapped on separate anions, and the hybrid was given a further start for them only where its notes say so, on one choice of atoms. So a state with several holes may lie lower than any here, by some tenths of an eV or more, which would move or add levels on the valence band's side."], "on DD-RSH-CAM": ["Our DFT code then relaxed the perfect cell and seven of the defect's structures in DD-RSH-CAM, on the same lattice. The perfect cell's atoms hardly moved. The valence-band top and the gap of 2.55 eV are DD-RSH-CAM's by our DFT code for the crystal's own cell, whose atoms were relaxed likewise, but on a k-mesh and with its symmetry kept. That hardly changed the gap. DD-RSH-CAM's share of exact exchange falls from 100% at short range to 13% at long range, which is the inverse of the crystal's electronic permittivity, and is half way between at 0.4 Å.", "A charge of +2 isn't counted, since in r²SCAN the last carrier at +2 lies on the host, and is repelled by the defect.", "At each structure's end our DFT code searched for a lower electronic state, with the net spin free. The atoms were held in that search, so it can miss a state that is lower only once they have moved. For the states that count it found none more than 0.03 eV lower.", "With r²SCAN, VASP also relaxed the states that are stable or nearly so in a larger supercell, of 96 atoms whose images lie 13.7 Å apart, and corrected them likewise. That changed their energies by +0.13 eV at +2, −0.04 eV at +1, +0.01 eV at 0 and +0.09 eV at −1. DD-RSH-CAM wasn't run in that cell, and its energies at those charges are given the same changes. A still larger cell might move a level by up to as much again, either way. Any other charge takes the change of the nearest one that was repeated without a trapped carrier. Where its own hole is spread and not trapped, that state takes the change of the one without it.", "Counting from the valence-band top, the study from r²SCAN's energies, in HSE06's gap of 2.4 eV, has (+2/+1) at 0.14 eV; (+1/0) at 0.66 eV; (0/−1) at 1.13 eV. Not all of that study's levels are settled.", "At a charge of −1, it has 4 P at 2.89 Å, where In had 4 P at 2.52 Å. At a charge of 0, with one unpaired electron and 49% of the atoms' spin on one P, it has 4 P at 2.86 to 2.91 Å, where In had 4 P at 2.52 Å, and lies 0.5 Å off the site, and one P atom has moved 0.8 Å away from the defect's site. At a charge of +1, it has 4 P at 2.89 to 2.98 Å and 1 Al at 3.49 Å, where In had 4 P at 2.52 Å, and lies 0.8 Å off the site, and one P atom has moved 1.2 Å away from the defect's site, and two P have formed a bond of 2.25 Å. At a charge of +2, with one unpaired electron and 55% of the atoms' spin on one P, it has 4 P at 2.95 to 3.01 Å and 2 Al at 3.50 Å, where In had 4 P at 2.52 Å, and lies 0.9 Å off the site, and one P atom has moved 1.1 Å away from the defect's site, and two P have formed a bond of 2.26 Å.", "The defect's own relaxation in DD-RSH-CAM gained 0.03 eV at +3, 0.03 eV at +2, 0.01 eV at +1, 0.01 eV at 0 and 0.01 eV at −1.", "Of that relaxation, 0.03 eV is the correction for the cell's size, mostly for the ions' polarisation beyond it. The motion and its forces are only those within the cell. By the forces that set off that motion, the phonons' mean energy is 34 meV. That makes the band 0.20 eV wide at half its height in the cold, and 0.26 eV at 300 K. The two states' parabolas cross 1.7 eV up, which is the classical barrier to capture without light. Any error in DD-RSH-CAM's gap passes into these energies. Stiff modes rule the phonons' mean energy, and far softer ones the atoms' motion, so that Huang–Rhys factor can't be trusted. This hybrid's light, as it's calculated here, wasn't checked against measurement.", "That near the valence-band top, and at so high a charge, (+2/+1) may not lie in the gap at all, given the error of the correction for the cell's size.", "The search can miss holes that are trapped on separate anions, and the hybrid was given a further start for them only where its notes say so, on one choice of atoms. So a state with several holes may lie lower than any here, by some tenths of an eV or more, which would move or add levels on the valence band's side."]}, "run_times": ["HSE06 single point, with a search for lower states, in our DFT code, 2 runs (48 atoms): 35 to 54 s each on 8 vCPUs (AMD EPYC).", "HSE06 relaxation, with a search for lower states, in our DFT code, 8 runs (48 atoms): 34 to 387 s each on 8 vCPUs (AMD EPYC, Intel Xeon).", "HSE06 band edges of the host in our DFT code, 2 runs (8 atoms): 5 to 9 s each on 16 vCPUs (AMD EPYC).", "HSE06 relaxation of the host's own cell in our DFT code (8 atoms): 13 s on 8 vCPUs (AMD EPYC).", "DD-RSH-CAM single point, with a search for lower states, in our DFT code, 2 runs (48 atoms): 32 to 67 s each on 8 vCPUs (AMD EPYC).", "DD-RSH-CAM relaxation, with a search for lower states, in our DFT code, 8 runs (48 atoms): 33 to 628 s each on 8 vCPUs (AMD EPYC, Intel Xeon).", "DD-RSH-CAM band edges of the host in our DFT code, 2 runs (8 atoms): 6 to 10 s each on 16 vCPUs (AMD EPYC).", "DD-RSH-CAM relaxation of the host's own cell in our DFT code (8 atoms): 36 s on 8 vCPUs (Intel Xeon).", "HSE06 single point of a reference in our DFT code, 2 runs (1 atoms): 9 to 15 s each on 8 vCPUs (AMD EPYC).", "r²SCAN single point, with a search for lower states, in our DFT code, 5 runs (48 atoms): 22 to 96 s each on 8 vCPUs (AMD EPYC, Intel Xeon).", "r²SCAN single point of a reference in our DFT code, 2 runs (1 atoms): 4 to 6 s each on 8 vCPUs (AMD EPYC, Intel Xeon).", "G₀W₀ of the host in our DFT code (8 atoms): 8 s on 16 vCPUs (Intel Xeon).", "G₀W₀ of a doped supercell in our DFT code, 2 runs (48 atoms): 34 to 35 s each on 16 vCPUs (AMD EPYC)."]}